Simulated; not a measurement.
{"formula": "Sr2Pd4InSb3", "space_group": "P-4m2", "property": "Bader charges", "method": {"name": "r²SCAN, with Bader's analysis of the density", "program": "our DFT code", "known_error": "In our tests on over 100 crystals, our DFT code's and VASP's mean charges of an element differed by 0.01 e in the median, and by about 0.3 e at most, in perchlorates, where our DFT code's match a calculation with all the electrons."}, "notes": ["Sites are numbered by element in the order of the structure's list, and are given only where an element's atoms differ by 0.05 e or more.", "A Bader charge is not an oxidation state: in a salt it's usually smaller, and in an alloy it also counts how the atoms share the space.", "Our own script averages the atoms' charges, and gives any maximum of the density on a bond between two like atoms of a non-metal or metalloid to those atoms.", "Electrons between the atoms, as in an electride, count as an atom's unless the density has a maximum there.", "The values leave out spin–orbit coupling."], "structure": {"cell": {"a": 4.606, "c": 10.932}, "sites": [["Sr", "2g", 0, 0.5, 0.2407], ["Pd", "1a", 0, 0, 0], ["Pd", "1b", 0.5, 0.5, 0], ["Pd", "2g", 0, 0.5, 0.6317], ["In", "1c", 0.5, 0.5, 0.5], ["Sb", "1d", 0, 0, 0.5], ["Sb", "2g", 0, 0.5, 0.873]], "relaxed_in": "r²SCAN", "starting_structure": "a calculated one from the Alexandria database"}, "values": {"mean_charges_e": {"Sr": 1.43, "Pd": -0.71, "In": 0.36, "Sb": -0.12}, "charges_of_unlike_sites_e": {"Pd1": -0.56, "Pd2": -0.56, "Pd3": -0.86}, "mean_basin_volumes_Å3": {"Sr": 19.5, "Pd": 22.9, "In": 21.9, "Sb": 26.5}}, "ground_state": {"method": "r²SCAN", "program": "our DFT code", "energy_above_hull_meV_per_atom": 5, "magnetic_order": "none"}, "run_times": {"this_property": ["Our DFT code, r²SCAN single point with Bader charges (10 atoms, 384 k-points): 44 s on 4 vCPUs (AMD EPYC)."]}}